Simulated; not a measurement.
{"formula": "CaWF6", "space_group": "R-3", "property": "dielectric response", "method": {"name": "r²SCAN+U (U = 3 eV on W) finite displacements for the vibrations and the Born charges, by forces and Berry phases, and HSE06 perturbation theory for the electronic permittivity, at 0 K, in its magnetic order", "program": "dft", "known_error": "In our tests of this method on magnetic insulators in which HSE06 gave a value, most of them with a U, the electronic permittivity was typically 5% from the measured one (12 crystals, whose mean errors reached 10%), and the static one typically 7% (15, many measured at room temperature, whose mean errors reached 21%), but no tested crystal had a moment on a 4d or 5d metal."}, "notes": ["Perturbation theory here doesn't take r²SCAN with spin, so the electronic permittivity is HSE06's, on the same structure.", "The indices and the reflectance, at normal incidence, hold well below the gap and above the vibrations, and the polarisability is by Clausius and Mossotti's relation. A single permittivity is a mean over directions, and the single index and the reflectance follow from the mean electronic permittivity. The principal indices are listed lowest first, and the birefringence is their spread.", "Tensors have x along a and y in the plane of a and b, and a Born tensor is that of the atom at its site's listed position, with a row for each direction of the field.", "The listed frequencies are harmonic, at Γ and transverse, with each degenerate set given once. Stability away from Γ wasn't calculated.", "The values leave out spin–orbit coupling.", "The remaining notes are on the crystal's structure and ground state.", "The gap in r²SCAN+U may be too narrow, but a U on Mo or W can also open a gap in a crystal that is really a metal.", "The magnetic orders were compared without spin–orbit coupling, which is strong on W, and can change which is lowest.", "r²SCAN+U can choose the wrong magnetic order, or give one to a crystal that really has none."], "caution": "The crystal's structure or ground state is in some doubt; see the notes after the results.", "values": {"static_permittivity": 5.07, "electronic_permittivity": 2.06, "ionic_permittivity": 3.01, "refractive_index": 1.43, "principal_refractive_indices": [1.429, 1.429, 1.443], "birefringence": 0.014, "reflectance_below_the_gap": 0.032, "electronic_polarisability_Å3_per_formula_unit": 8.23, "static_permittivity_tensor": [[5.11, 0, 0], [0, 5.11, 0], [0, 0, 4.97]], "electronic_permittivity_tensor": [[2.04, 0, 0], [0, 2.04, 0], [0, 0, 2.08]], "born_charges_e": [{"site": "Ca", "mean": 2.59, "tensor": [[2.52, -0.25, 0], [0.25, 2.52, 0], [0, 0, 2.73]]}, {"site": "W", "mean": 4.12, "tensor": [[4.01, 0.2, 0], [-0.2, 4.01, 0], [0, 0, 4.33]]}, {"site": "F", "mean": -1.12, "tensor": [[-1.14, -0.51, 0.59], [-0.52, -1.04, 0.52], [0.58, 0.49, -1.18]]}], "infrared_active_frequencies_cm-1": [126, 177, 194, 200, 289, 297, 499, 513], "permittivity_that_each_adds": [0.81, 0.24, 0.32, 0.29, 0.33, 0.13, 0.59, 0.31], "other_optical_frequencies_cm-1": [65, 131, 149, 223, 369, 638], "highest_polar_longitudinal_frequency_cm-1": 632}, "structure": {"cell": {"a": 5.508, "c": 15.131}, "sites": [["Ca", "3a", 0, 0, 0], ["W", "3b", 0, 0, 0.5], ["F", "18f", 0.0263, 0.4051, 0.2453]], "relaxed_in": "r²SCAN+U (U = 3 eV on W)", "starting_structure": "a calculated one from the Materials Project"}, "ground_state": {"method": "r²SCAN+U", "program": "dft", "energy_above_hull_meV_per_atom": 0, "magnetic_order": "ferromagnetic", "kind_of_order_is_decided_in_this_method": false}, "notes_on_the_results": {"notes": ["Of the 3.01 that the ions add to the mean permittivity, 0.81 comes from the vibration at 126 cm⁻¹ (kinetic energy 91% F), 0.59 from that at 499 cm⁻¹ (86% F and 13% W) and 0.33 from that at 289 cm⁻¹ (44% Ca, 42% F and 13% W). The polar vibrations' mean frequency, weighted by what each adds and taken over inverse squares, is 190 cm⁻¹.", "The lowest optical vibration's kinetic energy is 100% F, and the highest one's 100% F.", "The structure's symmetry forbids piezoelectricity.", "For comparison, the crystal was relaxed again and calculated wholly in PBEsol, with a U of 6.2 eV on W. Its volume there is 11.5% larger. Its gap on the k-mesh is then 3.05 eV. That gives a mean electronic permittivity of 2.03 and a static one of 4.79, with the lowest vibration at 32 cm⁻¹. That relaxation, and any run in PBEsol with phonons or Berry phases, count in this record's times, but not in its values.", "The remaining notes are on the crystal's structure and ground state.", "The magnetic order is undecided, since the lowest states are too close to rank with confidence.", "The gap depends on the order: in r²SCAN+U and on the same k-points, another state, with opposed spins and no net moment, has a gap that is 0.13 eV wider."]}, "run_times": {"this_property": ["r²SCAN+U finite-difference Γ-point phonons with their ground state (8 atoms, 5×5×5 k-mesh, spin-polarised): 3.1 min on 16 vCPUs (AMD EPYC).", "r²SCAN+U single point with Berry-phase polarisation (8 atoms, 6×6×6 k-mesh, spin-polarised): 12 s on 4 vCPUs (AMD EPYC).", "r²SCAN+U single point with Berry-phase polarisation, 8 runs (8 atoms, 6×6×6 k-mesh, spin-polarised): 14 to 19 s each on 16 vCPUs (AMD EPYC), summing to 2.2 min.", "HSE06 single point (8 atoms, 50 k-points, spin-polarised): 38 s on 16 vCPUs (AMD EPYC).", "HSE06 DFPT permittivity and Born charges with their ground state (8 atoms, 50 k-points, further k-points of its own for the field's response, spin-polarised): 97 s on 16 vCPUs (AMD EPYC).", "PBEsol+U single point, 5 runs (8 atoms, spin-polarised): from 5 s (4×4×4 k-mesh) to 14 s (320 k-points) on 4 vCPUs (AMD EPYC), summing to 34 s.", "PBEsol+U search for the lowest filling of the orbitals, 2 runs (8 atoms, spin-polarised, light settings): 3 s (16 k-points) and 9 s (25 k-points) on 4 vCPUs (AMD EPYC).", "PBEsol+U relaxation, 2 runs (8 atoms, 4×4×4 k-mesh, spin-polarised): 10 s (2 steps) and 20 s (11 steps) on 4 vCPUs (AMD EPYC).", "PBEsol+U single point with band energies, 2 runs (8 atoms, 320 k-points, spin-polarised): 15 s (bands at 40 k-points) and 19 s (bands at 80 k-points) on 4 vCPUs (AMD EPYC).", "PBEsol+U DFPT Γ-point phonons, permittivity and Born charges with their ground state (8 atoms, 4×4×4 k-mesh, spin-polarised): 60 s on 16 vCPUs (AMD EPYC).", "Together these used 2.4 vCPU-hours."]}}